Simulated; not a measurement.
{"title": "HBr splitting its H–Br bond, from starts over AlBr and O, on bare amorphous Al₂O₃ (after 1 HBr)", "sort": "a cation's further halogenation", "process": "chemical etching, by neutral molecules or atoms in a vacuum, with no ions, light or solvent", "equation": "*AlBr + HBr(g) → *AlBr–Br + H (on 1 O)", "notation": "A star marks an atom that is bound to the rest of the solid, a dot a dangling bond, and (g) one molecule or atom in the gas. A cation is written with every halogen that touches it, shared ones included, and without its other anions, so that isn't its valence.", "surface": "bare amorphous Al₂O₃. The surface had already been through *Al + *O + HBr(g) → *Al–Br + *O–H. Each earlier step gave the lowest such product that a search found, whatever its barrier.", "molecules": ["HBr, hydrogen bromide"], "series": [{"series": "A molecule parts over two of the surface's atoms (the etchant: HBr; the proton's relay: none; the earlier steps: 1 × HBr on one cation; the atoms to which its halves are drawn: a cation and O)", "what_changes": "the surface and its site", "here": "bare amorphous Al₂O₃; Al and O"}, {"series": "A molecule parts over two of the surface's atoms (the etchant: HBr; the proton's relay: none; the surface: bare amorphous Al₂O₃; the atoms to which its halves are drawn: Al and O; the earlier steps' gas: HBr)", "what_changes": "the number of earlier steps on that atom", "here": "1"}, {"series": "A molecule parts over two of the surface's atoms (the etchant: HX; the proton's relay: none; the surface: bare amorphous Al₂O₃; the earlier steps: 1 × HX on one Al; the atoms to which its halves are drawn: Al and O)", "what_changes": "the halogen X", "here": "Br"}], "method": {"slab": "The slab was cut from a glass that the learned potential PET-MAD-S 1.6 quenched from the melt, and that r²SCAN+rVV10 relaxed to zero stress. Its lower part is held, and carries three split water molecules. That potential placed the water, and annealed the slab, and r²SCAN+rVV10 then chose among several forms. For this record DFT relaxed all but the 52 held atoms of the slab's 101 (Al₃₆H₇O₅₇Br), in a periodic cell of 10.36 by 10.70 Å at 90° (1.11 nm²) that is 27.5 Å high. The cell's sides and the held atoms' places were set beforehand, with our DFT code, another plane-wave PAW code.", "dft": "Plane-wave PAW DFT in VASP 6.6.1, with a cutoff of 500 eV, the Γ point alone, Gaussian smearing of 0.01 eV and a dipole correction. Each gas is one molecule in a box, at the same cutoff. The PAW datasets are VASP's Al, Br_GW, H_GW and O_GW_new, whose projectors are applied in real space on slabs. Structures were converged on r²SCAN+rVV10's own forces, to 0.03 eV/Å unless a doubt says otherwise, by our optimiser, in which a learned potential only chooses the next point. Each energy is then a single point from a fresh start, with its total moment held at a whole number. Where a closed shell on a slab had orbitals that polarise easily, or a narrow gap, a start with opposed moments was tried too, and a triplet if that won, if the gap was narrow or, in r²SCAN+rVV10, if one atom had filled and empty levels close together. A molecule with a small gap was tried at other total moments. Other methods began from r²SCAN+rVV10's moments, and on a slab kept an open shell's total. The lowest state is given, and that search can miss a lower one. The values in HSE06-D3(BJ), rev-vdW-DF2 and RPBE are such single points on r²SCAN+rVV10's structures, and not those methods' own minima or saddles. RPBE has no dispersion term, so can put a state that dispersion binds, as it does a large adsorbed molecule, far too high. Short launches in RPBE start each run, seed its spins, and print the charges of r²SCAN+rVV10's orbitals, which they then hold still. Their energies and forces, of which VASP can warn, aren't used. HSE06's exact exchange is on VASP's coarser grid (PRECFOCK = Fast), which by an estimate puts about 1% of such cases off by 0.02 to 0.05 eV, or over 10% of a small value.", "search": "Paths were searched with the potential PET-MAD (PET-MAD-S 1.6, learned from r²SCAN without spin), with D3(BJ) added. From 3 choices of reacting atoms it relaxed 98 poses with the bonds half made, tried to climb from 10 of them to saddles, and drove the bonds from 26 other starts, and found 15 paths, repeats included. The choices were of these sorts: over two bonded atoms; over two atoms that aren't bonded. 3 of the lowest paths were then tried in DFT. Each saddle has a negative curvature in DFT, and was followed down on both sides. A lower path, or another reaction altogether, may exist. Any barrier between the gas and the path's start wasn't searched for in DFT. Beside those counts, a second search from 29 new starts, with another learned potential, offered DFT two further paths. ", "zero_point_terms": "They are harmonic, from the vibrations of 13 atoms at and around the reacting bonds, with all the others held. DFT's are from central differences of 0.03 Å, which soften the turning of an X–H, so that a free H₂'s or HF's reads up to about 200i cm⁻¹. "}, "known_errors": ["This sort of step hasn't been checked against measurements. Where 17 saddles from the same search were set against experiments, mostly for small molecules on silicon and metals, r²SCAN+rVV10's energy from the gas was off by 0.38 eV on average (70% of their mean size), and too low in 16. These checks, and any counts of repeated searches, are from calculations in our DFT code, another code. The quickest 26 of 28 steps that were searched afresh in both codes had the same sort of outcome, though in one a search found only a part of the path. Their r²SCAN+rVV10 barriers and other energies differed by a mean 0.018 eV (under 2%), and by at most 0.05 eV but for two reaction energies (0.13 and 0.28 eV), whose searches probably found different products. The other 2 weren't compared.", "In a random 44 steps with a whole barrier, a harder search from another seed moved that by a mean 0.04 eV (3%), and lowered no highest saddle by over 0.05 eV, but in two it found only a barrier 0.3 or 0.5 eV (5 or 48%) higher. Of eight with a partial or stray path, it lowered one by 1.05 eV (75% of those barriers' mean). Of 11 with no barrier, it gave a saddle in one. ", "Energies are electronic ones, extrapolated to no smearing, with no zero-point, thermal or entropy terms and no spin–orbit coupling. They hold for this slab and coverage, and the slab's size wasn't varied for this case.", "A surface that earlier steps prepared may not be in its lowest form. "], "doubts": ["This is one patch of 1.1 nm² of one glass, whose sites differ from each other and from other patches'.", "Some of these results are doubtful; see the notes after them."], "reacting_bonds": {"mechanism_searched": "The molecule's Br goes to Al. Its H is drawn towards O, but may end elsewhere.", "site_and_mechanism": "over two atoms that aren't bonded", "bonds_to_form": ["Al88–Br102"], "bonds_to_break": ["Br102–H103"], "pairs_that_the_search_drew_together": ["O90–H103"]}, "outcome": "Two saddles were found on the path. On the way other bonds change, and later change back (in intermediate 1, Al89–Br102 formed). On its path the gas has already split at other atoms by intermediate 1, at -0.83 eV in r²SCAN+rVV10, and the way on to the named cation is uphill. ", "values": [{"quantity": "barrier", "definition": "The energy of saddle 2 less that of intermediate 1. It's the path's largest rise from a minimum to a later saddle. The barrier counts from intermediate 1, in which other bonds have already changed, and so is that of the way on from there.", "eV": {"r²SCAN+rVV10": 0.54, "HSE06-D3(BJ)": 0.55, "rev-vdW-DF2": 0.42, "RPBE": 0.58}, "agreement": "The slab's 3 methods with dispersion span 0.13 eV, or 24% of r²SCAN+rVV10's value.", "zero_point_term_to_add_eV": {"r²SCAN+rVV10": -0.03}}, {"quantity": "saddle's energy from the gas", "definition": "The energy of saddle 2 less that of the reactants apart. It's negative where the saddle lies below the gas's level. Each method takes its own largest such value, among the sound states that it calculated, so in HSE06-D3(BJ) and rev-vdW-DF2 it's from the reactants apart to saddle 1.", "eV": {"r²SCAN+rVV10": -0.29, "HSE06-D3(BJ)": -0.35, "rev-vdW-DF2": -0.28, "RPBE": 0.28}, "agreement": "The slab's 3 methods with dispersion agree on the sign, and span 0.07 eV, or 24% of r²SCAN+rVV10's value. RPBE, without dispersion, has the opposite sign to r²SCAN+rVV10.", "zero_point_term_to_add_eV": {"r²SCAN+rVV10": 0.12}}, {"quantity": "reverse barrier", "definition": "The energy of saddle 1 less that of intermediate 1. It's the largest such rise on the way back from the path's end.", "eV": {"r²SCAN+rVV10": 0.52, "HSE06-D3(BJ)": 0.57, "rev-vdW-DF2": 0.45, "RPBE": 0.39}, "agreement": "The slab's 3 methods with dispersion span 0.12 eV, or 23% of r²SCAN+rVV10's value.", "zero_point_term_to_add_eV": {"r²SCAN+rVV10": -0.11}}, {"quantity": "adsorption energy", "definition": "The energy of the adsorbed complex less that of the reactants apart. It's negative where the gas binds, before it reacts. Only places near the reacting sites were searched.", "eV": {"r²SCAN+rVV10": -0.61, "HSE06-D3(BJ)": -0.63, "rev-vdW-DF2": -0.62, "RPBE": -0.17}, "agreement": "The slab's 3 methods with dispersion agree on the sign, and span 0.02 eV, or 3% of r²SCAN+rVV10's value. RPBE, without dispersion, has the same sign as r²SCAN+rVV10.", "zero_point_term_to_add_eV": {"r²SCAN+rVV10": 0.03}}, {"quantity": "reaction energy", "definition": "The energy of the path's end less that of the reactants apart. It's negative where the step releases energy. The product is the minimum in which this path ends, and may not be the lowest.", "eV": {"r²SCAN+rVV10": -0.33, "HSE06-D3(BJ)": -0.42, "rev-vdW-DF2": -0.35, "RPBE": 0.28}, "agreement": "The slab's 3 methods with dispersion agree on the sign, and span 0.09 eV, or 27% of r²SCAN+rVV10's value. RPBE, without dispersion, has the opposite sign to r²SCAN+rVV10.", "zero_point_term_to_add_eV": {"r²SCAN+rVV10": 0.15}}], "rate_constants": {"about": "log₁₀ of rates in s⁻¹ over one saddle at one site, by harmonic transition-state theory. Each takes its method's energies, and r²SCAN+rVV10's quantum vibrations of the atoms that the zero-point terms cover, with those under 50 cm⁻¹ raised to that. The spread is that of the methods with dispersion. It isn't the whole error, since tunnelling, other paths, anharmonic motion and the other atoms' entropy are left out. None is given where a barrier is too low for the theory, or from a molecule that the method binds by under 3kT. They haven't been checked against measurements, and aren't rates of growth or etching.", "tables": [{"of": "From the gas over saddle 2. It's for a free site and an ideal gas at 1 Torr, and holds while adsorbed molecules mostly desorb again. None is given where they would mostly fill the site. In rev-vdW-DF2 another of the path's rises is larger, so there the step can be slower than this.", "rates": [{"celsius": 250, "log10_per_second": {"r²SCAN+rVV10": 2.8, "HSE06-D3(BJ)": 3.6, "rev-vdW-DF2": 3.1, "RPBE": -2.6}, "spread_in_decades": 0.8}, {"celsius": 600, "log10_per_second": {"r²SCAN+rVV10": 2.1, "HSE06-D3(BJ)": 2.5, "rev-vdW-DF2": 2.2, "RPBE": -1.2}, "spread_in_decades": 0.4}]}, {"of": "From intermediate 1 over saddle 2.", "rates": [{"celsius": 25, "log10_per_second": {"r²SCAN+rVV10": 3.3, "HSE06-D3(BJ)": 3.1, "rev-vdW-DF2": 5.3, "RPBE": 2.6}, "spread_in_decades": 2.2}, {"celsius": 250, "log10_per_second": {"r²SCAN+rVV10": 6.9, "HSE06-D3(BJ)": 6.7, "rev-vdW-DF2": 8.0, "RPBE": 6.5}, "spread_in_decades": 1.3}, {"celsius": 600, "log10_per_second": {"r²SCAN+rVV10": 8.8, "HSE06-D3(BJ)": 8.7, "rev-vdW-DF2": 9.4, "RPBE": null}, "spread_in_decades": 0.7}]}, {"of": "Backwards from intermediate 1 over saddle 1.", "rates": [{"celsius": 25, "log10_per_second": {"r²SCAN+rVV10": 5.9, "HSE06-D3(BJ)": 5.0, "rev-vdW-DF2": 7.1, "RPBE": 8.1}, "spread_in_decades": 2.1}, {"celsius": 250, "log10_per_second": {"r²SCAN+rVV10": 9.0, "HSE06-D3(BJ)": 8.5, "rev-vdW-DF2": 9.7, "RPBE": 10.3}, "spread_in_decades": 1.2}, {"celsius": 600, "log10_per_second": {"r²SCAN+rVV10": 10.7, "HSE06-D3(BJ)": 10.4, "rev-vdW-DF2": 11.1, "RPBE": 11.5}, "spread_in_decades": 0.7}]}]}, "notes": ["A separate search over sites and conformers found no product of this equation alone that lies more than 0.05 eV below this path's."], "states": {"about": "All of these are r²SCAN+rVV10's, unless a key names another method. An atom's number is its place in the cell, and a bonded neighbour is any atom within about 1.3 times the sum of the covalent radii, which at a saddle can be a mere contact. Energies count from the surface before the step, with any arriving gas far away. An imaginary wavenumber is from DFT's curvature along a direction that the optimiser's model gave, so its size is roughly a lower limit. Stiff vibrations are the harmonic ones above 1300 cm⁻¹, of the atoms around the reacting bonds alone. A slab's gap and edges are those of the whole thin slab at its k-points, surface states and underside included, so they aren't the material's own. Where a molecule has no bound empty level, its LUMO is a state of its box. The dipole is the whole cell's, and is positive where its positive end is on top. Bader's charges are from VASP's smooth valence density, in basins that critic2 found, and in tests lay up to 0.23 e from those of our DFT code (about 6% of Si's, and 10% of H's). ", "in_order": [{"state": "the surface before the step", "is": "a minimum", "stiff_vibrations_per_cm": [3808], "bonded_neighbours_Å": {"Al88": "O82 1.71, O61 1.79, O71 1.82, Br100 2.27", "O90": "Al75 1.71, Al89 1.78, Al54 1.99"}, "bader_charges_e": {"Al88": 2.45, "O90": -1.64}, "gap_eV": {"r²SCAN+rVV10": 4.04, "HSE06-D3(BJ)": 4.83}, "band_edges_from_the_vacuum_eV": {"r²SCAN+rVV10": {"highest_filled": -7.17, "lowest_empty": -3.13}, "HSE06-D3(BJ)": {"highest_filled": -7.75, "lowest_empty": -2.92}}, "dipole_e_Å": -0.78}, {"state": "the arriving gas", "is": "a molecule of HBr", "lengths_Å": {"Br102–H103": 1.42}, "stiff_vibrations_per_cm": [2650], "bonded_neighbours_Å": {"Br102": "H103 1.42", "H103": "Br102 1.42"}, "bader_charges_e": {"Br102": -0.13, "H103": 0.13}, "homo_lumo_gap_eV": {"r²SCAN+rVV10": 6.77, "HSE06-D3(BJ)": 7.31}}, {"state": "the adsorbed complex", "is": "a minimum off the path, the lowest that was found with the gas whole, which may lie at another site", "energy_eV": -0.61, "lengths_Å": {"Br102–H103": 1.51, "Br102–Al75": 2.64, "H103–Br100": 2.1}, "stiff_vibrations_per_cm": [1724, 3813], "bonded_neighbours_Å": {"Al75": "O90 1.73, O77 1.76, O79 1.78, O67 1.98, Br102 2.64", "Br100": "Al88 2.35", "Br102": "H103 1.51, Al75 2.64", "H103": "Br102 1.51"}, "bader_charges_e": {"Al75": 2.47, "Br100": -0.71, "Br102": -0.35, "H103": 0.27, "sum over the atoms from the gas": -0.08}, "gap_eV": {"r²SCAN+rVV10": 4.38, "HSE06-D3(BJ)": 5.45}, "dipole_e_Å": -0.48, "other_bonds_since_the_reactants": "Al63–O77 and Al75–Br102 formed"}, {"state": "the path's start", "is": "a minimum", "energy_eV": -0.43, "lengths_Å": {"Al88–Br102": 4.32, "Br102–H103": 1.46, "O90–H103": 3.12}}, {"state": "saddle 1", "is": "a saddle", "energy_eV": -0.31, "lengths_Å": {"Al88–Br102": 4.51, "Br102–H103": 1.47, "O90–H103": 1.77}, "angles_deg": {"H103–Br102–Al88": 51}, "stiff_vibrations_per_cm": [2118, 3690], "bonded_neighbours_Å": {"Al88": "O82 1.71, O61 1.79, O71 1.81, Br100 2.27", "O90": "Al75 1.71, Al89 1.80, Al54 2.30", "Br102": "H103 1.47", "H103": "Br102 1.47"}, "bader_charges_e": {"Al88": 2.45, "O90": -1.61, "Br102": -0.27, "H103": 0.25, "sum over the atoms from the gas": -0.02}, "gap_eV": {"r²SCAN+rVV10": 4.06, "HSE06-D3(BJ)": 4.86}, "dipole_e_Å": -0.87}, {"state": "intermediate 1", "is": "a minimum", "energy_eV": -0.83, "lengths_Å": {"Al88–Br102": 4.51, "Br102–H103": 2.35, "O90–H103": 0.98}, "stiff_vibrations_per_cm": [3433, 3497], "bonded_neighbours_Å": {"Al88": "O82 1.71, O71 1.78, O61 1.79, Br100 2.26", "O90": "H103 0.98, Al75 1.73, Al89 1.96", "Br102": "Al89 2.56", "H103": "O90 0.98"}, "bader_charges_e": {"Al88": 2.44, "O90": -1.55, "Br102": -0.77, "H103": 0.69, "sum over the atoms from the gas": -0.08}, "gap_eV": {"r²SCAN+rVV10": 3.38, "HSE06-D3(BJ)": 4.15}, "dipole_e_Å": -1.19, "other_bonds_since_the_reactants": "Al63–O77 and Al89–Br102 formed, and Al54–O90 parted"}, {"state": "saddle 2", "is": "a saddle", "energy_eV": -0.29, "lengths_Å": {"Al88–Br102": 3.04, "Br102–H103": 1.96, "O90–H103": 1.04}, "angles_deg": {"H103–Br102–Al88": 79}, "stiff_vibrations_per_cm": [2389, 3222], "bonded_neighbours_Å": {"Al88": "O82 1.76, O61 1.79, O71 1.83, Br100 2.35", "O90": "H103 1.04, Al75 1.75, Al89 1.89", "Br102": "none", "H103": "O90 1.04"}, "bader_charges_e": {"Al88": 2.45, "O90": -1.54, "Br102": -0.69, "H103": 0.61, "sum over the atoms from the gas": -0.08}, "gap_eV": {"r²SCAN+rVV10": 3.57, "HSE06-D3(BJ)": 4.3}, "dipole_e_Å": -0.92, "other_bonds_since_the_reactants": "Al58–O82, Al63–O77 and Al73–Br100 formed, and Al54–O90 parted"}, {"state": "the path's end", "is": "a minimum", "energy_eV": -0.33, "lengths_Å": {"Al88–Br102": 2.58, "Br102–H103": 2.11, "O90–H103": 1.01}, "stiff_vibrations_per_cm": [2830, 3676], "bonded_neighbours_Å": {"Al88": "O82 1.79, O61 1.80, O71 1.86, Br100 2.46, Br102 2.58", "O90": "H103 1.01, Al75 1.77, Al89 1.91", "Br102": "Al88 2.58", "H103": "O90 1.01"}, "bader_charges_e": {"Al88": 2.44, "O90": -1.53, "Br102": -0.74, "H103": 0.63, "sum over the atoms from the gas": -0.11}, "gap_eV": {"r²SCAN+rVV10": 3.98, "HSE06-D3(BJ)": 4.76}, "dipole_e_Å": -0.63, "other_bonds_since_the_reactants": "Al58–O82, Al63–O77 and Al73–Br100 formed, and Al54–O90 parted"}]}, "structures": {"about": "Positions in Å of the reacting groups and the atoms that hold them, with the vacuum along +z. The minima and saddles are r²SCAN+rVV10's. The slab is periodic in its plane, so two bonded atoms may be printed a cell apart.", "the path's start": "Al54 -0.46 4.65 13.88; O61 0.71 5.58 14.83; O71 -1.54 6.90 15.96; Al75 -1.63 2.65 14.88; O82 1.16 8.14 15.51; Al88 0.26 6.81 16.03; Al89 -2.70 5.67 15.08; O90 -1.64 4.27 15.42; Br100 0.61 6.06 18.19; Br102 -3.14 5.32 18.25; H103 -1.69 5.43 18.31", "saddle 1": "Al54 -0.39 4.66 13.82; O61 0.71 5.55 14.85; O71 -1.56 6.80 16.06; Al75 -1.65 2.65 14.87; O82 1.02 8.17 15.22; Al88 0.25 6.85 15.99; Al89 -2.71 5.63 15.08; O90 -1.77 4.19 15.60; Br100 0.99 6.40 18.09; Br102 -3.14 5.00 18.31; H103 -2.29 4.40 17.27", "saddle 2": "Al54 -0.18 4.77 13.68; O61 0.77 5.58 14.91; O71 -1.57 6.71 16.15; Al75 -1.65 2.71 14.82; O82 0.71 8.19 14.78; Al88 0.23 6.95 15.93; Al89 -2.72 5.64 15.10; O90 -2.04 4.05 15.88; Br100 1.85 7.73 17.44; Br102 -0.25 4.89 18.12; H103 -1.42 4.21 16.70", "the path's end": "Al54 -0.18 4.78 13.67; O61 0.77 5.58 14.89; O71 -1.60 6.81 16.06; Al75 -1.66 2.73 14.83; O82 0.67 8.17 14.81; Al88 0.26 6.90 16.01; Al89 -2.73 5.66 15.07; O90 -2.00 4.10 15.89; Br100 2.02 7.98 17.34; Br102 0.02 5.22 17.95; H103 -1.34 4.30 16.63"}, "notes_on_the_results": {"doubts": ["Another proposed path, which might be lower, came to nothing in DFT. It reacted in another way first."]}, "run_times": ["search for the lowest product with the learned potential PET-MAD and D3(BJ), 2 runs (101 to 103 atoms): 409 to 535 s each on 16 vCPUs (AMD EPYC).", "r²SCAN+rVV10 relaxation in VASP, with the learned potential PET-MAD choosing the steps, 13 runs (99 to 103 atoms): 212 to 1,030 s each on 32 vCPUs (AMD EPYC, Intel Xeon).", "r²SCAN+rVV10 single point in VASP, after a rough start in RPBE, 21 runs (99 to 103 atoms): 161 to 450 s each on 32 vCPUs (AMD EPYC, Intel Xeon).", "r²SCAN+rVV10 relaxation of a molecule in VASP, with the learned potential PET-MAD choosing the steps (2 atoms): 61 s on 8 vCPUs (AMD EPYC).", "r²SCAN+rVV10 single point of a molecule in VASP, after a rough start in RPBE (2 atoms): 95 s on 8 vCPUs (AMD EPYC).", "relaxations with the learned potential PET-MAD and D3(BJ) (101 atoms): 155 s on 8 vCPUs (Intel Xeon).", "search for the step's paths with the learned potential PET-MAD and D3(BJ) (103 atoms): 6,323 s on 16 vCPUs (AMD EPYC).", "starts for a second search with the learned potential PET-MAD and D3(BJ) (103 atoms): 379 s on 8 vCPUs (AMD EPYC).", "searches for saddles and their ends with a learned potential, and not DFT (103 atoms): 104 s on one shared H100.", "single points on a second search's paths with the learned potential PET-MAD and D3(BJ) (103 atoms): 125 s on 4 vCPUs (Intel Xeon).", "r²SCAN+rVV10 search for saddles and their ends in VASP, with the learned potential PET-MAD choosing the steps (103 atoms): 16,337 s on 32 vCPUs (Intel Xeon).", "rev-vdW-DF2 single point in VASP, after a rough start in RPBE, 9 runs (101 to 103 atoms): 101 to 305 s each on 16 vCPUs (AMD EPYC, Intel Xeon).", "RPBE single point in VASP, after a rough start in RPBE, 9 runs (101 to 103 atoms): 100 to 339 s each on 16 vCPUs (AMD EPYC, Intel Xeon).", "HSE06-D3(BJ) single point in VASP, after a rough start in RPBE, 9 runs (101 to 103 atoms): 245 to 481 s each on 32 vCPUs (AMD EPYC, Intel Xeon).", "rev-vdW-DF2 single point of a molecule in VASP, after a rough start in RPBE (2 atoms): 32 s on 8 vCPUs (AMD EPYC).", "RPBE single point of a molecule in VASP, after a rough start in RPBE (2 atoms): 15 s on 8 vCPUs (AMD EPYC).", "HSE06-D3(BJ) single point of a molecule in VASP, after a rough start in RPBE (2 atoms): 23 s on 8 vCPUs (AMD EPYC).", "r²SCAN+rVV10 force constants by finite differences in VASP, 10 runs (101 to 103 atoms): 3,050 to 6,407 s each on 32 vCPUs (AMD EPYC, Intel Xeon).", "r²SCAN+rVV10 force constants by finite differences in VASP (2 atoms): 238 s on 8 vCPUs (AMD EPYC).", "r²SCAN+rVV10 search for a saddle and its ends in VASP, with the learned potential PET-MAD choosing the steps, 2 runs (103 atoms): 1,190 to 1,753 s each on 32 vCPUs (AMD EPYC, Intel Xeon).", "r²SCAN+rVV10 chain of points between two minima in VASP, with the learned potential PET-MAD choosing the steps (103 atoms): 347 s on 32 vCPUs (Intel Xeon)."]}